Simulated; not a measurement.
{"formula": "SrGa2O4", "space_group": "P2_1/c", "property": "relaxed structure and ground state", "method": {"name": "B3LYP", "program": "dft", "in_general": "The crystal is relaxed with density functional theory in a plane-wave PAW code, using B3LYP, a hybrid functional that was fitted to molecules, with a fifth of exact exchange, with spin. DFT starts from a learned potential's guess (PET-MAD or PET-OMat) where that lies near the starting structure, and from the starting structure too where the guess goes far. A few collinear magnetic orders are tried wherever a moment survives, and the relaxation keeps the starting symmetry unless such an order lowers it. All this is at 0 K, for perfectly ordered crystals, without zero-point energy, spin–orbit coupling, a Hubbard U or long-range dispersion forces. Here r²SCAN relaxes each crystal first and searches its magnetic orders. B3LYP then relaxes it again on a coarser k-mesh, and its energy is corrected to the usual mesh by the change that r²SCAN shows between the two. In HSE06, where we tested it, that leaves an error of about 2 meV per atom in an insulator, and up to 20 in a metal. Where both functionals give a crystal no moments and a gap of over 0.15 eV, and r²SCAN shows that the coarser mesh displaces its structure, that is corrected in the same way."}, "values": {"volume_Å3_per_atom": 14.89, "density_g_per_cm3": 4.64, "formation_energy_eV_per_atom": -2.449, "band_gap_eV": 5.1, "least_direct_gap_eV": 5.1, "magnetic_order": "none"}, "structure": {"cell": {"a": 8.479, "b": 9.112, "c": 10.823, "beta": 94.21}, "sites": [["Sr", "4e", -0.0003, 0.2153, 0.3702], ["Sr", "4e", 0.4669, 0.7427, 0.1464], ["Ga", "4e", 0.1793, 0.0595, 0.1389], ["Ga", "4e", 0.2198, 0.5627, 0.3694], ["Ga", "4e", 0.295, 0.106, 0.6186], ["Ga", "4e", 0.3048, 0.5957, 0.8885], ["O", "4e", 0.0187, 0.0086, 0.8248], ["O", "4e", 0.1558, 0.2452, 0.0731], ["O", "4e", 0.2197, 0.566, 0.0402], ["O", "4e", 0.2303, 0.7464, 0.2934], ["O", "4e", 0.2625, 0.5801, 0.5384], ["O", "4e", 0.2839, 0.0762, 0.2966], ["O", "4e", 0.3438, 0.0638, 0.7851], ["O", "4e", 0.4901, 0.1579, 0.5668]], "relaxed_in": "B3LYP", "starting_structure": "a calculated one from the Materials Project", "before_relaxation": {"space_group": "P2_1/c", "cell": {"a": 8.396, "b": 9.012, "c": 10.71, "beta": 94}, "sites": [["Sr", "4e", 0.0044, 0.2119, 0.3685], ["Sr", "4e", 0.4641, 0.7375, 0.1508], ["Ga", "4e", 0.1777, 0.056, 0.1397], ["Ga", "4e", 0.2207, 0.5647, 0.3697], ["Ga", "4e", 0.2938, 0.1075, 0.6202], ["Ga", "4e", 0.3044, 0.5945, 0.8899], ["O", "4e", 0.0214, 0.0114, 0.8202], ["O", "4e", 0.1514, 0.244, 0.0754], ["O", "4e", 0.2165, 0.5652, 0.0418], ["O", "4e", 0.2265, 0.7496, 0.2922], ["O", "4e", 0.2607, 0.5858, 0.5396], ["O", "4e", 0.2828, 0.0796, 0.2981], ["O", "4e", 0.3519, 0.0588, 0.7857], ["O", "4e", 0.49, 0.1609, 0.5663]]}}, "notes_on_the_results": {"notes": ["Relaxed SrGa₂O₄: space group P2_1/c, 56 atoms in the primitive cell, 14.89 Å³ per atom, 4.64 g/cm³", "Neighbours: Sr1 has 7 O (4 at 2.51 to 2.57 and 3 at 2.89 to 3.12 Å) [2 more O at 3.58 to 3.60 Å]. Sr2 has 6 O at 2.46 to 2.82 Å [1 more O at 3.23 Å]. Ga1, Ga2, Ga3 and Ga4 have 4 O at 1.84 to 1.87 Å [GaO₄ tetrahedron, angles 100 to 120°]. O1 and O5 have 2 Ga at 1.85 to 1.86 Å (118 to 131° apart) and 2 Sr (1 at 2.57 to 2.58 and 1 at 2.93 to 3.12 Å). O2, O7 and O8 have 2 Ga at 1.84 to 1.86 Å (121 to 133° apart) and 1 Sr at 2.46 to 2.51 Å. O3, O4 and O6 have 2 Ga at 1.85 to 1.87 Å (112 to 118° apart) and 2 Sr at 2.55 to 2.89 Å. The shortest Ga–Ga distance is 3.10 Å, Sr–Ga 3.30 Å and Sr–Sr 3.96 Å.", "Formation energy: −2.449 eV per atom, from fcc Sr (space group Fm-3m), α-Ga (space group Cmce) and O₂ molecules.", "Magnetism: no moments.", "r²SCAN had relaxed the crystal to 14.35 Å³ per atom.", "Band gap (B3LYP): 5.10 eV, direct, at Γ. On this structure r²SCAN's gap is 3.70 eV, and direct."]}, "run_times": {"this_calculation": ["The learned potential PET-MAD, first guess at the structure, which DFT may not use (56 atoms): 24 s on 4 vCPUs (Intel Xeon).", "r²SCAN single point, 3 runs (56 atoms): from 17 s (12 k-points, spin-polarised) to 20 s (54 k-points) on 16 vCPUs (AMD EPYC), summing to 57 s.", "r²SCAN single point (56 atoms, 4 k-points): 35 s on 4 vCPUs (Intel Xeon).", "r²SCAN relaxation (56 atoms, 12 k-points, 4 steps): 18 s on 16 vCPUs (AMD EPYC).", "B3LYP relaxation (56 atoms, 4 k-points, 5 steps): 31 s on 32 vCPUs (AMD EPYC).", "r²SCAN single point with band energies, 2 runs (56 atoms, 12 k-points): 10 s (bands at 5 k-points) and 35 s (bands at 60 k-points) on 16 vCPUs (AMD EPYC).", "B3LYP single point with band energies (56 atoms, 8 k-points, bands at 1 k-point): 35 s on 32 vCPUs (AMD EPYC).", "Together these used 71 vCPU-minutes."]}}